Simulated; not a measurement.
{"formula": "BaAg2HfF8", "space_group": "P2/m", "property": "relaxed structure and formation energy", "method": {"name": "r²SCAN", "program": "dft", "known_error": "On oxides and halides in our tests, it missed measured formation enthalpies by 0.07 eV per atom and volumes by 1% on average. Its competing phases and elements may have used one too. Put on one zero, their energies agreed within 0.13 meV per atom in nine of ten, but about one magnetic run in fifty ended in another state."}, "notes": ["A learned potential took the relaxation's first steps, and DFT finished it. No distortion of lower symmetry was looked for, except any that an order of spins or orbitals brings, so the crystal may be unstable against one.", "The values with spin–orbit coupling rest on a further run, with no atom moved. All the others leave it out.", "The hull is built from a list of measured and predicted phases of these elements, in the same method. Most of those were relaxed by a learned potential and then loosely by DFT, which in a few left the potential's cell as it was.", "In our tests the cohesive energies of 22 transition metals missed by 0.4 eV per atom on average, and a compound carries its elements' errors in proportion.", "A label such as F1 counts that element's sites, in the structure's order.", "The formation energy is relative to fcc Ag, bcc Ba, hcp Hf and F₂ molecules.", "Our list of phases has no other structure of this formula, so none was compared.", "r²SCAN puts Cu's and Ag's filled d levels too high, so such a compound's gap is typically 1 to 2 eV too narrow, and can close."], "structure": {"cell": {"a": 4.454, "b": 7.858, "c": 5.586, "beta": 95.83}, "sites": [["Ag", "2i", 0, 0.2472, 0], ["Ba", "1g", 0.5, 0, 0.5], ["Hf", "1h", 0.5, 0.5, 0.5], ["F", "2m", -0.0207, 0, 0.2459], ["F", "2n", 0.1121, 0.5, 0.2834], ["F", "4o", 0.3922, 0.3061, 0.7121]], "relaxed_in": "r²SCAN", "before_relaxation": {"source": "a calculated one from the Alexandria database", "space_group": "P2/m", "cell": {"a": 4.609, "b": 7.91, "c": 5.75, "beta": 94.06}, "sites": [["Ag", "2i", 0, 0.2461, 0], ["Ba", "1g", 0.5, 0, 0.5], ["Hf", "1h", 0.5, 0.5, 0.5], ["F", "2m", 0.0009, 0, 0.2499], ["F", "2n", 0.14, 0.5, 0.2818], ["F", "4o", 0.3708, 0.3074, 0.7]]}}, "values": {"formation_energy_eV_per_atom": -3.091, "energy_above_hull_meV_per_atom": 97, "cohesive_energy_eV_per_atom": 4.85, "band_gap_eV": 2.84, "gap_is_direct": true, "least_direct_gap_eV": 2.84, "density_g_per_cm3": 5.84, "volume_Å3_per_atom": 16.21, "magnetic_order": "none", "formation_energy_with_spin_orbit_eV_per_atom": -3.087, "band_gap_with_spin_orbit_eV": 2.78, "least_direct_gap_with_spin_orbit_eV": 2.79, "dimensions_of_bonding": 3, "is_polar": false, "nearest_neighbours_Å": {"Hf–F": 2.01, "Ag–F": 2.39, "Ba–F": 2.59}, "neighbours": {"Ag": "6 F (2 at 2.39, 2 at 2.53 and 2 at 2.56 Å) [2 more F at 3.04 Å]", "Ba": "8 F (2 at 2.59, 2 at 2.68 and 4 at 2.75 Å)", "Hf": "6 F (2 at 2.01 and 4 at 2.02 Å) [HfF₆ octahedron, angles 82 to 98°]", "F1": "2 Ag at 2.39 Å and 2 Ba at 2.59 and 2.68 Å", "F2": "1 Hf at 2.01 Å and 2 Ag at 2.56 Å", "F3": "1 Hf at 2.02 Å, 1 Ag at 2.53 Å and 1 Ba at 2.75 Å"}, "shortest_distances_of_other_pairs_Å": {"Ag–Ag": 3.89, "Ag–Ba": 3.91, "Ba–Hf": 3.93, "Ag–Hf": 3.93}, "lowest_mixture_of_other_formulas": [{"formula": "Ba2HfF8", "space_group": "Pnma", "share_of_atoms": 0.458, "formation_energy_eV_per_atom": -4.231, "structure_is_by_analogy": true}, {"formula": "Ag2HfF6", "space_group": "C2/c", "share_of_atoms": 0.375, "formation_energy_eV_per_atom": -2.814, "structure_is_by_analogy": true}, {"formula": "AgF", "space_group": "P6_3/mmc", "share_of_atoms": 0.167, "formation_energy_eV_per_atom": -1.159, "structure_is_from": "our own calculations"}], "energy_above_that_mixture_meV_per_atom": 97}, "notes_on_the_results": {"notes": ["Through its 6 F, Ag shares edges with 2 Ag and 2 Ba, and corners with 2 Ba and 4 Hf. Through its 8 F, Ba shares edges with 4 Ag, 2 Ba and 2 Hf, and corners with 4 Ag. Through its 6 F, Hf shares edges with 2 Ba, and corners with 8 Ag.", "The AgF in the mixture lies 20 meV per atom below a measured form, which is in space group Fm-3m (COD 9008598).", "No moments survive from a start with parallel spins.", "The band gap is direct, at Γ. The valence bands are as high at the zone-boundary point k = (0.5, 0, 0), to within 0.01 eV. Here k is in the reciprocal axes of the conventional cell."]}, "run_times": {"relaxation_and_ground_state": ["The learned potential PET-MAD, first guess at the structure, which DFT may not use (12 atoms): 14 s on 4 vCPUs (AMD EPYC).", "r²SCAN single point, 3 runs (12 atoms): from 9 s (36 k-points) to 22 s (216 k-points) on 4 vCPUs (AMD EPYC), summing to 48 s.", "r²SCAN relaxation (12 atoms, 48 k-points, 6 steps): 27 s on 4 vCPUs (AMD EPYC).", "r²SCAN single point with band energies (12 atoms, 48 k-points, bands at 129 k-points): 13 s on 16 vCPUs (AMD EPYC).", "r²SCAN single point with band energies (12 atoms, 48 k-points, bands at 33 k-points): 15 s on 4 vCPUs (AMD EPYC).", "r²SCAN+SOC single point with band energies (12 atoms, 36 k-points, bands at 13 k-points): 11 s on 16 vCPUs (AMD EPYC).", "Together these used 13 vCPU-minutes."]}}